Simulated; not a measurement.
{"fragment": "CHCHCH", "formula": "C3H3", "face": "HfN(100)", "about": "Part of a network of reactions for the thermal atomic layer deposition of HfN on itself. The slab was cut from the crystal at rev-vdW-DF2's lattice (a = 4.529 Å), and is 6.9 Å thick, with its lowest 50% of atoms held and Hf and N outermost. In rev-vdW-DF2 it had the lowest surface energy of 6 endings with the film's own formula, of 6 low-index faces that aren't polar, each in its smallest cell. In rev-vdW-DF2's tests of this slab with Cl, CO and an adatom, a finer k-mesh than the energies' moved an energy of adsorption by up to 0.02 eV (1.1%), a wider cell (where the site was the same) by 0.01 eV (0.6%), and more held layers by 0.07 eV (3.0%), where the percentages are of those energies' mean size. Its low work function can bring the program's warning of density in the vacuum, but 7.5 Å more vacuum moved the energies of NH₃, NH₂ and Br by at most 0.001 eV (0.1% of their binding). Vibrations are taken on a rigid slab, so by the reduced mass the stretch of a bond to one of its N, other than H's, can be a quarter or more too low.", "method": "Plane-wave PAW DFT. rev-vdW-DF2 made the structures and vibrations, from starts that learned potentials proposed, and r²SCAN+rVV10, optB88-vdW and RPBE are single points on those structures. optB88-vdW is close kin to rev-vdW-DF2, so their agreement shows little, and RPBE has no dispersion, so it binds large fragments too weakly. A star marks what is adsorbed. Each fragment is alone in its cell on a clean face, where a film that grows is crowded and rough. Energies are electronic, with no zero-point energy unless they say so. The slab is Hf40N40, with its lowest 40 atoms held, in a cell of 1.03 nm² by 22.5 Å, with a dipole correction. Its k-mesh is 2×2 shifted for structures and 3×3 for energies, which are extrapolated from a Gaussian smearing of 0.2 eV. Each energy had a search for lower electronic states. rev-vdW-DF2's also tested for a magnet, and the other methods have spin only where it found one. Free molecules and solids were relaxed in rev-vdW-DF2 too, in cells and meshes of their own, and each method has one cutoff for them and the slab. Atoms count as bonded within 1.22 times the sum of their covalent radii plus 0.1 Å, and hollows of different stacking aren't told apart. Wavenumbers are with the slab held still, so by the reduced mass the stretch of a bond to one of its atoms is too low, by up to about half where that atom is much the lighter.", "search": "The learned potential PET-MAD relaxed 112 starts, which were made by docking it at random sites. It then tried 64 changes to the lowest. Another learned potential relaxed 144 more starts. DFT relaxed 2 of the proposed structures.", "known_errors": ["Against 9 binding energies of H, O and small molecules on Ru, Rh and Ir, derived from measurements, the mean absolute error was 0.33 eV (29% of the mean size) in rev-vdW-DF2, 0.49 (43%) in r²SCAN+rVV10, 0.33 (29%) in optB88-vdW and 0.29 (25%) in RPBE. In rev-vdW-DF2, all of them were too strong. RPBE's error is mostly that of NH₃ and two alkanes, which it binds too weakly or not at all. In rev-vdW-DF2, 7 differences between them of over 0.2 eV (0.61 on average) were 25% off, and 100% had the right sign. So rev-vdW-DF2 missed our pass mark (0.2 eV and 25%, with differences under 50% off and 85% right in sign). Trends between faces are barely tested. No measured case had a halogen, a precursor or a large ligand, or was on Mo or a compound.", "A random 75 early fragments were searched again, about three times as hard and from another seed. In rev-vdW-DF2 that found a state over 0.1 eV lower (3% of a mean formation energy) in 6 of them, by at most 0.8 eV. The larger ones among them had had about 50 to 65 starts on PET-MAD, where later ones have 112."], "first_starts_that_became_something_else_on_PET-MAD": {"cyclo[CHCHCH]*": 2, "C2H2* + CH*": 2}, "formation_energy_eV": {"reaction": "3 CH4(g) → CHCHCH* + 4.5 H2(g)", "rev-vdW-DF2": 3.26, "r²SCAN+rVV10": 3.18, "optB88-vdW": 3.01, "RPBE": 4.08, "range": "1.07 eV, 32% of their mean size (0.25 eV without RPBE)", "signs": "agree"}, "in_rev-vdW-DF2": {"bonded": "C to 2 Hf (×2); C to 1 Hf", "bonds_to_the_slab_Å": {"C1–Hf(s)": [2.26, 2.47], "C3–Hf(s)": [2.56], "C5–Hf(s)": [2.26, 2.47]}, "own_bonds_Å": {"C1–H2": 1.11, "C1–C3": 1.42, "C3–H4": 1.1, "C3–C5": 1.42, "C5–H6": 1.11}, "bader_charge_e": -1.55, "bader_charges_e": {"C1": -0.66, "H2": -0.04, "C3": -0.13, "H4": -0.01, "C5": -0.66, "H6": -0.04}, "work_function_eV": {"clean": 2.87, "with_it": 3.33}, "d_band_centre_of_the_bonded_atoms_when_clean_eV": 1.44, "largest_move_of_a_slab_atom_Å": 0.37, "wavenumbers_cm-1": "179 214 243 347 382 400 614 718 766 957 1034 1100 1243 1266 1383 2868 2878 2924", "poses_and_their_eV_above_it_on_the_structures_mesh": [["C to 2 Hf (×2); C to 1 Hf", 0.0], ["C to 2 Hf (×2)", 0.05]], "structure_Å": "C1 0.00 0.00 1.94; H2 0.12 -0.93 2.53; C3 0.73 1.06 2.55; H4 1.18 0.83 3.53; C5 1.14 2.28 1.94; H6 1.96 2.74 2.53; Hf(s) 1.66 0.59 0.21; Hf(s) -1.23 -0.42 0.09; Hf(s) 0.74 3.51 0.09"}, "run_times": ["a search for a fragment's poses with the learned potential PET-MAD (86 atoms): 484 s on 16 vCPUs (AMD EPYC).", "relaxations with a learned potential, and not DFT (86 atoms): 18 s on one shared H100.", "rev-vdW-DF2 relaxation of a slab, 3 runs (80 to 86 atoms): 41 to 179 s each on 16 vCPUs (AMD EPYC, Intel Xeon).", "rev-vdW-DF2 single point on a slab, with a search for lower electronic states, 4 runs (80 to 86 atoms): 29 to 676 s each on 16 vCPUs (AMD EPYC, Intel Xeon).", "r²SCAN+rVV10 single point on a slab, with a search for lower electronic states, 2 runs (80 to 86 atoms): 201 to 399 s each on 16 vCPUs (AMD EPYC, Intel Xeon).", "optB88-vdW single point on a slab, with a search for lower electronic states, 2 runs (80 to 86 atoms): 67 to 164 s each on 16 vCPUs (AMD EPYC, Intel Xeon).", "RPBE single point on a slab, with a search for lower electronic states, 2 runs (80 to 86 atoms): 51 to 153 s each on 16 vCPUs (AMD EPYC, Intel Xeon).", "rev-vdW-DF2 force constants of an adsorbate by finite differences in the DFT code (86 atoms): 685 s on 16 vCPUs (AMD EPYC)."]}